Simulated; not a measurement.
{"formula": "Fe13O14", "space_group": "R-3", "property": "relaxed structure and formation energy", "method": {"name": "r²SCAN+U (U = 2.5 eV on Fe)", "program": "dft", "known_error": "On oxides and halides with a U in our tests, it missed measured formation enthalpies by 0.03 eV per atom and volumes by 1% on average. Its competing phases and elements may have used any of our builds. Put on one zero, their energies agreed within 0.13 meV per atom in nine of ten, but about one magnetic run in fifty ended in another state."}, "notes": ["A learned potential took the relaxation's first steps, and DFT finished it. No distortion of lower symmetry was looked for, except any that an order of spins or orbitals brings, so the crystal may be unstable against one.", "The hull is built from a list of measured and predicted phases of these elements, in the same method. Most of those were relaxed by a learned potential and then loosely by DFT, which in a few left the potential's cell as it was.", "The energies of the metals with a U, and of O₂, F₂ and Cl₂, each have a shift that is fitted to measured formation enthalpies.", "The states at the Fermi level are averaged over about 0.1 eV.", "A label such as Fe1 counts that element's sites, in the structure's order.", "The formation energy is relative to Fe's fitted energy and O₂'s fitted energy.", "r²SCAN+U can choose the wrong magnetic order, or give one to a crystal that really has none."], "caution": "Some of these results are doubtful; see the notes after them.", "structure": {"cell": {"a": 8.015, "c": 15.023}, "sites": [["Fe", "3a", 0, 0, 0], ["Fe", "18f", 0.0545, 0.2297, 0.6613], ["Fe", "18f", 0.0474, 0.2479, 0.1678], ["O", "6c", 0, 0, 0.2416], ["O", "18f", 0.0416, 0.2256, 0.918], ["O", "18f", 0.0456, 0.2606, 0.4116]], "relaxed_in": "r²SCAN+U (U = 2.5 eV on Fe)", "before_relaxation": {"source": "a calculated one from the Materials Project", "space_group": "R-3", "cell": {"a": 8.112, "c": 15.182}, "sites": [["Fe", "3a", 0, 0, 0], ["Fe", "18f", 0.0448, 0.2269, 0.6608], ["Fe", "18f", 0.055, 0.2516, 0.165], ["O", "6c", 0, 0, 0.2437], ["O", "18f", 0.051, 0.2321, 0.9222], ["O", "18f", 0.0511, 0.2508, 0.4127]]}}, "values": {"formation_energy_eV_per_atom": -1.455, "energy_above_hull_meV_per_atom": 42, "band_gap_eV": 0.0, "states_at_fermi_level_per_eV_per_atom": 0.46, "unenhanced_sommerfeld_coefficient_mJ_per_K2_per_mol_of_atoms": 1.08, "density_g_per_cm3": 5.66, "volume_Å3_per_atom": 10.32, "magnetic_order": "ferrimagnetic", "kind_of_order_is_decided_in_this_method": true, "net_moment_μB_per_formula_unit": 4.0, "dimensions_of_bonding": 3, "is_polar": false, "nearest_neighbours_Å": {"Fe–O": 2.03}, "neighbours": {"Fe1": "6 O at 2.07 Å [FeO₆ octahedron]", "Fe2": "6 O at 2.03 to 2.23 Å and 2 Fe at 2.89 Å [FeO₆ octahedron, angles 83 to 104°]", "Fe3": "6 O at 2.05 to 2.18 Å [FeO₆ octahedron, angles 83 to 103°]", "O1": "6 Fe (3 at 2.14 and 3 at 2.22 Å)", "O2": "6 Fe at 2.07 to 2.23 Å", "O3": "5 Fe at 2.03 to 2.20 Å"}, "lowest_mixture_of_other_formulas": [{"formula": "Fe3O4", "space_group": "Imma", "share_of_atoms": 0.907, "formation_energy_eV_per_atom": -1.65, "structure_is_from": "the Materials Project"}, {"formula": "Fe", "share_of_atoms": 0.093}], "energy_above_that_mixture_meV_per_atom": 42}, "notes_on_the_results": {"notes": ["Through its 6 O, Fe1 shares edges with 12 Fe, and corners with 6 Fe (Fe–O–Fe 179°). Through its 6 O, Fe2 shares edges with 11 Fe, and corners with 5 Fe (Fe–O–Fe 165 to 174°). Through its 6 O, Fe3 shares edges with 11 Fe, and corners with 6 Fe (Fe–O–Fe 165 to 179°).", "No other structure of this formula was found to lie lower.", "The lowest calculated mixture of competing phases rests on the fitted energy of Fe, with which that metal's compounds are usually off by 0.1 eV for each of its atoms, and seldom by over 0.3. Alloys and other metal-rich compounds of Fe are left out in r²SCAN+U, and one of them might lower the mixture.", "Occupations of the d shells' natural orbitals, out of 1 for each spin, with U = 2.5 eV on Fe: Fe1, majority 1.00 × 3, 0.99 × 2 and minority 0.28 × 2, 0.09 × 3; Fe2, majority 1.00 × 2, 0.99 × 3 and minority 0.96, 0.15, 0.09, 0.06, 0.04; Fe3, majority 1.00 × 3, 0.99 × 2 and minority 0.83, 0.16, 0.11, 0.05 × 2.", "The electrons with a U may settle in several states, and this is the lowest that a search found in this cell.", "Its Fermi level lies less than 0.1 eV below a gap of about 1.1 eV, with 1 hole between them for every 27 atoms.", "The crystal comes out as a metal with its U, which suits insulators: a U favours moments, and an order of charges or orbitals that would open a gap can be missed."]}, "run_times": {"relaxation_and_ground_state": ["The learned potential PET-OMat, first guess at the structure, which DFT may not use (27 atoms): 10 s on 4 vCPUs (Intel Xeon).", "r²SCAN+U single point, 5 runs (27 atoms, spin-polarised): from 11 s (3×3×3 k-mesh, light settings) to 1.8 min (50 k-points) on 4 vCPUs, summing to 3.8 min.", "r²SCAN+U single point, 76 runs: from 11 s (27 atoms, 5×5×5 k-mesh, light settings) to 3.6 min (27 atoms, 5×5×5 k-mesh, spin-polarised, light settings) on 16 vCPUs (AMD EPYC), summing to 1.9 h.", "r²SCAN+U search for the lowest filling of the orbitals (27 atoms, 9 k-points, spin-polarised, light settings): 25 min on 4 vCPUs (Intel Xeon 6975P-C).", "r²SCAN+U search for the lowest filling of the orbitals (27 atoms, 16 k-points, spin-polarised, light settings): 3 s on one H100 GPU.", "r²SCAN+U relaxation (27 atoms, 162 k-points, spin-polarised, 6 steps): 5 s on one H100 GPU.", "r²SCAN+U relaxation, 2 runs (27 atoms, spin-polarised): 34 s (162 k-points, 7 steps) and 2.6 min (81 k-points, 8 steps) on 16 vCPUs (AMD EPYC).", "r²SCAN+U single point with band energies, 2 runs (27 atoms, 10×10×10 k-mesh, spin-polarised): 69 s (bands at 7 k-points) and 88 s (bands at 134 k-points) on 16 vCPUs (AMD EPYC).", "Together these used 33 vCPU-hours and 8 s of an H100."]}}